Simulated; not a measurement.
{"film": "amorphous In–Ga–Zn oxide (In:Ga:Zn = 2:1:2)", "defect": "one H in an oxygen vacancy", "series": "Single H atoms in oxygen vacancies in amorphous In–Ga–Zn oxide (In:Ga:Zn = 2:1:2), from site to site", "method": "Plane-wave PAW DFT in our DFT code, at the one k-point (¼, ¼, ¼) and at the film's own fixed lattice. r²SCAN found the structures, with the middle of a smooth cutoff at 330 eV in the searches and then at 540 eV. HSE06, DD-PBE0 and HISS are single points at those structures, at 510 eV. DD-PBE0 has 1/ε∞ = 0.265 of exact exchange, by the film's calculated ε∞, and HISS is a double range-separated hybrid. An even number of electrons was relaxed without spin, and then tested for a lower magnetic state in r²SCAN, but in the hybrids only at saddles with a narrow gap. \"HSE06, relaxed\" is no single point, but has each structure converged again in HSE06. At each charge DFT relaxed starting structures about the site, and for a full shell that stayed there a learned potential proposed more. The lowest form at the site was taken, which needn't be the lowest in the cell. Where hops were searched, it then settled, step by step, into any lower minimum that it reaches with its electrons kept, either over less than 0.2 eV or, if that minimum is no hop away, by a way no higher than its lowest hop. Values are for the settled form unless they say otherwise. Only forms with the H on metal were searched, and a hydroxyl beside trapped electrons may lie lower. Further electrons count as the defect's if a metal within 4.2 Å of the H has a good share of them, so their trap may be a new bond beside it. Some starts at −1 moved metals or an O by 1 to 3 Å to make room for one, and how fast such a form arises is unknown. The learned potential followed up only the first round of those starts, and only where that gave a new or lower form. A formation energy has the Fermi level at the conduction edge, counts O from ½O₂ and H from ½H₂ at rest, and has Kumagai and Oba's correction for a charge's images. A level (q/q′) is the Fermi level at which those charges tie. Levels are counted from the same method's conduction edge in the perfect cell, with its atoms at rest, so a negative one is in the gap and a positive one in the band. That edge is at Γ, from a 2×2×2 mesh. Electrons that spread over more than a quarter of the atoms are the band's, and give no value. Atoms' shares and charges, lengths and harmonic wavenumbers are r²SCAN's. A free energy adds the ideal gas and three modes for each atom that comes or goes, and no other change in the film's vibrations or edges. To see whether the glass itself had relaxed, each full shell's form was undone, with any missing O put back in the best of up to 25 holes. A form one hop away wasn't, and may include such a gain. It's the end of one of the lowest few hops, and others may end lower. In, Ga and Zn count as bonded to O within 2.65, 2.35 and 2.5 Å, and to H within 2.45, 2.2 and 2.25. A bond to O is broken or made if it passes that by 0.15 Å on both sides. Coordinates are in Å from the O, the vacant site, the H or the middle of two H.", "film's_making": "The film is modelled by 7 cubic, periodic and stoichiometric cells of 161 atoms, with no surface and no hydrogen of their own. A learned potential cooled each from a melt, at 10 K/ps from 1,900 to 700 K, at no pressure. 1 more of this film's cells was dropped for beginning to crystallise. r²SCAN relaxed the cells to zero pressure, though a cube keeps a shear stress of about 1 GPa, and aged them: it put a vacancy (neutral, and +2) or a proton at each O, or a hydride beside each metal atom, relaxed, undid that and relaxed again, and kept any form that was over 0.04 eV lower with no O–O or metal–metal bond. A wider search can still find lower ones. A sputtered or ALD film isn't made so, and its structure may differ.", "known_errors": "At 34 sites r²SCAN's search was repeated with twice the effort and another seed. Of their 60 forms, 49 kept their energy within 0.05 eV. Seven came out lower, by up to 0.4 eV (about 30% of r²SCAN's gap), and four higher, by up to 0.75. Forms in five compositions were relaxed again in cells eight times as large, in r²SCAN at the lower cutoff and with no new search. Some bare vacancies then gave their electrons to the band, and fell by 0.4 to 1.5 eV (30% of r²SCAN's gap or more), so the small cell can hold forms that a film wouldn't. They were all three neutral ones whose filled level lay within 0.3 eV of the conduction edge, three of 13 from there to 0.7, and seven of nine at +1 within 0.6, but none of 13 deeper forms. With electrons kept at the defect, 39 levels moved by 0.05 eV (root mean square; 4% of that gap), and 81 formation energies by 0.06, but 20 others, in which more than five atoms move over 0.5 Å, by 0.18 (15%). At the same structures, 16 r²SCAN levels differed in VASP by 0.04 eV, and 40 formation energies by 0.07 (root mean squares; 3 and 5% of the gap). From each method's conduction edge, 29 levels lay on average 0.57 eV higher in r²SCAN than in the RPA with G₀W₀'s edge, and 0.40 higher in HSE06 (19 and 14% of G₀W₀'s gap). DD-PBE0's and HISS's differed from the RPA's by 2 and 5% of it (root mean squares), though their gaps are 17% wider. Those tests were made before starts that rearrange the film were added at −1. With about twice the starts, that form's energy then stayed within 0.05 eV at 11 of 16 sites, fell at two, by up to 0.7 eV (about half of r²SCAN's gap), and rose at three, by up to 0.5. In cells eight times as large, 20 forms with two electrons trapped beside one H were relaxed again too. Five of the nine whose filled level lay over r²SCAN's conduction edge or within 0.3 eV of it gave them to the band, but none of 11 deeper ones. With their electrons kept, their levels moved by 0.05 eV (root mean square; 3% of r²SCAN's gap). ", "lab_check": "We found no measured thermodynamic level or formation energy of this defect in an amorphous film, so those and their trends with composition are unchecked. In crystalline ZnO, r²SCAN makes H on an O site a shallow donor, as is observed. Five of hydrogen's harmonic wavenumbers in crystalline ZnO and In₂O₃ were 5.3% from measured ones in r²SCAN (root mean square, with the stretches' anharmonicity taken out), which just misses our bar of 5%. This defect's two were 8% low and 5% high. HSE06's gap of amorphous InGaZnO₄ is 21% under measured ones, and DD-PBE0's and HISS's are 8 to 9% over.", "cell": {"atoms": "In28 Ga14 Zn28 O91", "side_Å": 12.82, "film's_density_g/cm³": 6.03}, "site": "cell 6, site 78 (InZn3), an O that was chosen at random, apart from its cell's others", "that_O_in_the_perfect_film": {"its_metals_(and_how_many_O_each_has)": "Zn at 1.96 Å (4 O), Zn at 2.08 Å (4 O), Zn at 2.11 Å (4 O), In at 2.16 Å (5 O)", "Bader_charge_e": -1.25, "electron's_potential_energy_over_the_mean_at_O_eV": -0.31}, "cell's_gap_eV": {"r²SCAN": 1.3, "HSE06": 2.38, "DD-PBE0": 3.22, "HISS": 3.32, "HSE06, relaxed": 2.44}, "calculated_static_permittivity_in_the_correction": 13.2, "charges": [{"charge": "+1", "starting_structures": "28", "hydrogen_is": "H on metal", "hydrogen": [{"nearest_O_Å": 2.702, "its_metals": "Zn at 1.68 Å (3 O), Zn at 1.77 Å (3 O)", "Bader_charge_e": -0.41}], "from_the_chosen_site_Å": 0.72, "film's_change": {"furthest_move": "In by 1.22 Å", "move_over_0.5_Å": "2 In, 2 Zn, 2 O and 1 Ga", "bonds_broken": "2 In–O, 2 Ga–O and 2 Zn–O", "bonds_made": "3 In–O, 1 Ga–O and 4 Zn–O"}, "H's_wavenumbers_cm⁻¹": [1336, 1033, 545], "of_which_the_images'_correction_in_r²SCAN_eV": 0.08, "a_lower_form_one_hop_away": {"hop": "from H on metal to a hydroxyl", "barrier_in_r²SCAN_eV": 1.23}, "to_add_for_a_free_energy_eV": {"note": "Those two gases can't be in equilibrium together. In H₂, water sets a far lower potential for O, which wasn't calculated."}}, {"charge": "0", "starting_structures": "10, of which 9 gave electrons to the conduction band", "hydrogen_is": "H on metal", "hydrogen": [{"nearest_O_Å": 2.853, "its_metals": "Zn at 1.64 Å (3 O), Zn at 1.80 Å (3 O)", "Bader_charge_e": -0.41}], "trapped_electrons": {"of_the_highest_filled_level": "In with 4 O has 29% (and gains 0.55 e), Zn with 3 O has 9% (and gains 0.15 e)", "closest_of_those_metals": "In–Zn at 3.14 Å, against 3.55 in the perfect film"}, "from_the_chosen_site_Å": 0.65, "film's_change": {"furthest_move": "In by 4.35 Å", "move_over_0.5_Å": "3 In and 8 O", "bonds_broken": "4 In–O and 2 Zn–O", "bonds_made": "5 In–O and 2 Zn–O"}, "trapped_electrons'_Kohn–Sham_level_eV": {"r²SCAN": -0.84, "HSE06": -1.51, "DD-PBE0": -2.3, "HISS": -2.15, "HSE06, relaxed": -1.42}, "formation_energy_eV": {"r²SCAN": 5.17, "HSE06": 5.15, "DD-PBE0": 5.17, "HISS": 5.4, "HSE06, relaxed": 5.14}}, {"charge": "−1", "starting_structures": "70, of which 29 gave electrons to the conduction band, 2 went to another place or bonding and 5 trapped their charge elsewhere in the film", "hydrogen_is": "H on metal", "hydrogen": [{"nearest_O_Å": 2.959, "its_metals": "Zn at 1.54 Å (3 O)", "Bader_charge_e": -0.35}], "trapped_electrons": {"of_the_highest_filled_level": "In with 4 O has 21% (and gains 0.74 e), Zn with 3 O has 13% (and gains 0.37 e), Zn with 3 O has 5% (and gains 0.31 e)", "closest_of_those_metals": "Zn–Zn at 2.67 Å, against 2.60 in the perfect film"}, "from_the_chosen_site_Å": 2.22, "film's_change": {"furthest_move": "O by 0.84 Å", "move_over_0.5_Å": "2 O", "bonds_made": "2 In–O"}, "H's_wavenumbers_cm⁻¹": [1822, 461, 373], "trapped_electrons'_Kohn–Sham_level_eV": {"r²SCAN": -0.39, "HSE06": -1.01, "DD-PBE0": -1.78, "HISS": -1.52, "HSE06, relaxed": -0.98}, "formation_energy_eV": {"r²SCAN": 4.46, "HSE06": 4.2, "DD-PBE0": 3.87, "HISS": 4.26, "HSE06, relaxed": 4.16}, "of_which_the_images'_correction_in_r²SCAN_eV": 0.09, "to_add_for_a_free_energy_eV": {"note": "Those two gases can't be in equilibrium together. In H₂, water sets a far lower potential for O, which wasn't calculated."}}], "level_(+1/−1)_from_the_conduction_edge_eV": {"r²SCAN": 0.9, "HSE06": 0.7, "DD-PBE0": 0.36, "HISS": 0.45, "HSE06, relaxed": 0.66}, "that_level_with_the_lower_forms_one_hop_away_eV": {"r²SCAN": 0.96, "HSE06": 0.9, "DD-PBE0": 0.55, "HISS": 0.66, "HSE06, relaxed": 0.87}, "stable_charge_at_the_conduction_edge,_before_any_hop": {"r²SCAN": "+1", "HSE06": "+1", "DD-PBE0": "+1", "HISS": "+1", "HSE06, relaxed": "+1"}, "those_methods_agree_on_it": true, "formation_energy_of_this_site's_vacancy_with_no_H,_before_any_settling_elsewhere,_by_charge_eV": {"+2": {"r²SCAN": 3.17, "DD-PBE0": 4.11, "HISS": 4.26, "HSE06, relaxed": 3.42}, "0": {"r²SCAN": 3.69, "HSE06": 3.41, "DD-PBE0": 3.43, "HISS": 3.64, "HSE06, relaxed": 3.4}}, "notes": ["At charge +1, the film doesn't go back once the defect is undone, but in r²SCAN stays 0.14 eV over where it began.", "At charge −1, a start whose charge was trapped further off, and so doesn't count as this defect's, lay 0.3 eV lower in the search."], "note_on_the_runs": "A run of rough relaxations has up to four, with the time of all and the steps of the longest.", "run_times": ["rough r²SCAN relaxations of a search, in our DFT code, 20 runs (161 atoms): 39 to 701 s each on 8 vCPUs (AMD EPYC).", "relaxations with a learned potential, and not DFT, 2 runs (161 atoms): 7 to 8 s each on one shared H100.", "rough r²SCAN relaxations of a search, in our DFT code, 35 runs (161 atoms): 57 to 1,882 s each on 4 vCPUs (AMD EPYC, AMD EPYC 9755, Intel Xeon).", "r²SCAN relaxation and single point, in our DFT code, 5 runs (161 atoms): 183 to 1,219 s each on 8 vCPUs (AMD EPYC 9755, Intel Xeon).", "single points in HSE06, DD-PBE0, HISS, with the search for lower states, in our DFT code, 2 runs (161 atoms): 70 to 99 s each on one H100.", "HSE06 relaxation and single point, in our DFT code, 2 runs (161 atoms): 25 to 51 s each on one H100.", "r²SCAN force constants by finite differences, in our DFT code, 3 runs (161 atoms): 151 to 226 s each on 8 vCPUs (AMD EPYC, AMD EPYC 9755).", "single points in HSE06, DD-PBE0, HISS, with the search for lower states, in our DFT code (161 atoms): 1,653 s on 16 vCPUs (Intel Xeon).", "HSE06 relaxation and single point, in our DFT code (161 atoms): 730 s on 16 vCPUs (Intel Xeon).", "the molecule O₂ in each method, in our DFT code (2 atoms): 48 s on one H200.", "the molecule H₂ in each method, in our DFT code (2 atoms): 104 s on one H200.", "r²SCAN relaxation and single point, in our DFT code (161 atoms): 12 s on one H200.", "single points in HSE06, DD-PBE0, HISS, with the search for lower states, in our DFT code (161 atoms): 44 s on one H200.", "HSE06 relaxation and single point, in our DFT code (161 atoms): 20 s on one H200.", "single points in r²SCAN, HSE06, DD-PBE0, HISS, with the search for lower states, in our DFT code (161 atoms): 153 s on one H200.", "single points in HSE06, with the search for lower states, in our DFT code (161 atoms): 38 s on one H200."]}